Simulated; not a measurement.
{"formula": "Tl3Bi3US8", "space_group": "R-3m", "property": "electric field gradients and quadrupole couplings", "method": {"name": "r²SCAN+rVV10", "program": "dft", "known_error": "In our tests on 74 crystals, none a known magnet or with a U, 83 quadrupole couplings lay typically 10% from the measured ones, but small ones can be far off, and in four salts with nearly degenerate d orbitals Fe's Mössbauer splittings were mostly 1.6 to 3 times too large."}, "notes": ["The gradients are for atoms at rest. Vzz is the tensor's principal value of largest size. A coupling is the size of eQVzz/h, for the isotope's tabulated quadrupole moment Q (Stone, IAEA, INDC(NDS)-0833, 2021, and for Bi arXiv:2503.19488). A site's number counts its element's sites in the structure's order. The gradients are calculated with harder PAW data than usual, which can change the gradients at elements other than Bi by about a tenth.", "Spin–orbit coupling is left out, which can move the gradients at and beside Tl, Bi and U. In our tests it moved some heavy elements' by next to nothing, and Bi's in Bi₂Se₃ by over half.", "The remaining notes are on the crystal's structure and ground state.", "A partly filled 5f shell has several states in r²SCAN, and a calculation can end in one that is up to 0.1 eV per atom above the lowest, with another gap and another ranking of the magnetic orders.", "The ground state's moments on uranium are the spins alone, without the orbital moments that spin–orbit coupling brings. The real moments on uranium, and their order, may be quite different, or they may vanish.", "r²SCAN puts the filled 5f levels of uranium too high and the empty ones too low, so the real gap may be much wider than r²SCAN's.", "The ground state's band edges weren't searched for again with spin–orbit coupling, so its gap with that may be too wide. The ground state's two gaps alone don't show whether spin–orbit coupling has inverted the bands.", "With spin–orbit coupling a gap in r²SCAN+rVV10 is usually too narrow, unless the bands are inverted, so it needn't be nearer the real one than the gap without.", "r²SCAN+rVV10 can choose the wrong magnetic order, or give one to a crystal that really has none."], "caution": "The crystal's structure or ground state is in some doubt; see the notes after the results.", "values": {"sites": {"Tl": {"Vzz_1e21_V_per_m2": -7.46, "asymmetry": 0.3}, "Bi": {"Vzz_1e21_V_per_m2": 6.57, "asymmetry": 0.73, "isotope": "209Bi", "quadrupole_coupling_size_MHz": 67.0, "highest_NQR_line_MHz": 10.7}, "U": {"Vzz_1e21_V_per_m2": null}, "S1": {"Vzz_1e21_V_per_m2": -0.21, "asymmetry": 0.47, "isotope": "33S", "quadrupole_coupling_size_MHz": 0.361, "highest_NQR_line_MHz": 0.187}, "S2": {"Vzz_1e21_V_per_m2": -7.31, "asymmetry": 0.02, "isotope": "33S", "quadrupole_coupling_size_MHz": 12.3, "highest_NQR_line_MHz": 6.14}}}, "structure": {"cell": {"a": 8.134, "c": 22.221}, "sites": [["Tl", "9d", 0.5, 0, 0.5], ["Bi", "9e", 0.5, 0, 0], ["U", "3a", 0, 0, 0], ["S", "6c", 0, 0, 0.2625], ["S", "18h", 0.1611, 0.8389, 0.0681]], "relaxed_in": "r²SCAN+rVV10", "starting_structure": "a calculated one from the Alexandria database"}, "ground_state": {"method": "r²SCAN+rVV10", "program": "dft", "energy_above_hull_meV_per_atom": 19, "magnetic_order": "antiferromagnetic", "kind_of_order_is_decided_in_this_method": false}, "notes_on_the_results": {"notes": ["In 10²¹ V/m², Vzz comes out as +8.73 (asymmetry 0.74) at U. That isn't given as a value, since the f shell may be partly filled, and this calculation can't be relied on for which of its orbitals are filled.", "By Löwdin's projections, Bi's p orbital along the axis of Vzz holds 0.69 electrons, and the two across it 0.72 each on average. These counts move charge from anions to cations, so they compare only between sites with like neighbours, and to about 0.03 electron. In our tests an imbalance of under 0.2 electron followed the gradient poorly.", "The gradients are those of the magnetic state, whose order, uneven filling of the orbitals or slight distortion can give a site a gradient or an asymmetry that the structure's symmetry forbids. Where it makes a site's atoms differ, the largest is given. Vzz runs from ±4.99 to 6.57 at Bi and from −7.46 to −7.12 at Tl. An NQR line leaves out the hyperfine field of that order, which would split it.", "The remaining notes are on the crystal's structure and ground state.", "The magnetic order is undecided, since the lowest states are too close to rank with confidence.", "The gap depends on the order: in r²SCAN+rVV10 and on the same k-points, another state, with a net moment of 2.0 μB per formula unit, has a gap that is 0.12 eV narrower.", "In its magnetic order, a distortion strains the crystal by up to 0.3%, which is averaged out in the structure that is given."]}, "run_times": {"this_property": ["r²SCAN+rVV10 single point with electric field gradients (30 atoms, 64 k-points, spin-polarised, 800 eV cutoff): 11 min on 32 vCPUs (Intel Xeon).", "r²SCAN+rVV10 single point (30 atoms, 64 k-points, spin-polarised): 4.7 min on 16 vCPUs (Intel Xeon).", "Together these used 7.2 vCPU-hours."]}}